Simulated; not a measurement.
{"formula": "Cu3AmTe3", "space_group": "R-3", "property": "Bader charges", "method": {"name": "r²SCAN, with Bader's analysis of the density", "program": "our DFT code", "known_error": "In our tests on over 100 crystals, our DFT code's and VASP's mean charges of an element differed by 0.01 e in the median, and by about 0.3 e at most, in perchlorates, where our DFT code's match a calculation with all the electrons."}, "notes": ["A Bader charge is not an oxidation state: in a salt it's usually smaller, and in an alloy it also counts how the atoms share the space.", "Our own script averages the atoms' charges, and gives any maximum of the density on a bond between two like atoms of a non-metal or metalloid to those atoms.", "Electrons between the atoms, as in an electride, count as an atom's unless the density has a maximum there.", "The values leave out spin–orbit coupling.", "The remaining notes are on the crystal's structure and ground state.", "Nearly all the compounds of Am from which the hull is built are copies of like elements' compounds, so a missing competing phase is likelier than usual.", "A partly filled 5f shell has several states in r²SCAN, and a calculation can end in one that is up to 0.1 eV per atom above the lowest, with another gap and another ranking of the magnetic orders. In our tests, r²SCAN's volumes for metals with moments on americium ran from 4 to 15% too large. In our tests against measurement, r²SCAN bound trivalent americium too weakly, by about 0.8 eV for each Am atom, and tetravalent by 0.4. So it can make americium divalent where it really isn't.", "The ground state's moments on americium are the spins alone, without the orbital moments that spin–orbit coupling brings. In trivalent americium, the usual kind, the orbital moment cancels the spin, so americium may really have no moment.", "DFT can miss strong correlation in the 5f bands of americium, so the real states at the Fermi level may be quite different.", "r²SCAN can give a metal moments that are too large, or that the real one lacks, and can choose the wrong order."], "values": {"mean_charges_e": {"Cu": 0.23, "Am": 1.37, "Te": -0.69}, "mean_basin_volumes_Å3": {"Cu": 15.6, "Am": 22.8, "Te": 34.5}}, "structure": {"cell": {"a": 7.428, "c": 21.727}, "sites": [["Cu", "18f", 0.008, 0.357, 0.1264], ["Am", "6c", 0, 0, 0.3342], ["Te", "18f", 0.0031, 0.3212, 0.9138]], "relaxed_in": "r²SCAN", "starting_structure": "a guess, made by putting other elements into another crystal's structure, with its cell estimated from like compounds, by learned potentials and a fit to DFT's volumes"}, "ground_state": {"method": "r²SCAN", "program": "our DFT code", "energy_above_hull_meV_per_atom": 29, "magnetic_order": "ferromagnetic"}, "run_times": {"this_property": ["Our DFT code, r²SCAN single point with Bader charges (14 atoms, 392 k-points, spin-polarised): 86 s on 16 vCPUs (Intel Xeon)."]}}